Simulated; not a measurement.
{"material": "amorphous SiO₂/largely crystalline HfO₂ with an oxide layer of 50% Nd and 50% Sc", "family": "dipole layers between amorphous silica and largely crystalline hafnia", "design": {"dopant": "Sc", "codopant": "Nd", "share": 50}, "added_cations_1e14_per_cm2": {"Nd": 3.63, "Sc": 3.63}, "method": "Learned potentials made this structure. NEP89 quenched the two films, and PET-MAD relaxed them, and then, with every mass set to 25 u, melted the middle of the stack at 5000 K, held it at 3200 K for 4.5 ps, cooled it to 1400 K in 9 ps and then to 100 K, and relaxed it. r²SCAN in our DFT code at 500 eV (PAW, Γ point, dipole correction) then relaxed it for up to 12 steps, towards 0.12 eV/Å. Atoms tagged 0 stayed where the potentials put them, and those tagged 2 moved as one body. The undoped stacks' and crystalline oxides' values were calculated beforehand in our DFT code, with the same PAW files. A threshold shift is the vacuum step of a blank, which is the same stack with a layer of HfO₂, less this stack's. The learned potential is poor for open 4f shells, so it melted La in place of Nd, and only the DFT relaxation tells the two apart. There Nd is trivalent, with its 4f electrons held in the core, so their levels are left out of the gap.", "check_against_measurements": "This method missed its check: for six elements, differences between mean shifts were 0.32 V off, where 0.25 was allowed and predicting no change gives 0.44. That supports a large change's direction, and not its size. The other quantities are unchecked. No measured shift was compared for Nd. Measured with Sc alone, in other stacks: −0.05 V for a whole film of its oxide, with fixed charge taken out (Adachi et al., ECS Transactions 11(4), 157, 2007).", "limits": "There is no silicon channel, gate metal or fixed charge, and the layer was put at the interface by hand. The potentials have no explicit long-range electrostatics. PET-MAD's energies favour large dipoles more than r²SCAN's do, so it probably exaggerates differences between layers. The slab's free faces can set its gap. The melt's height is fixed by an assumed volume for each oxide, which the added thickness mostly repeats.", "note": "This is one small glass. Its step scatters from glass to glass by 0.6 to 1.2 V, depending on the layer, so only the mean of many is a prediction. A state's shares are as our DFT code divides it among the atoms, and another division would give other shares.", "caution": "Some of these results are doubtful; see the notes after them.", "zero_of_the_shifts": "The blank only adds HfO₂ to HfO₂, which should shift nothing, yet its vacuum step lies 0.26 ± 0.05 V from that of the stack with no layer, for an unknown cause. So the zero of these shifts is unsure by about that much, and those from the blank were mostly more negative than the measured ones.", "threshold_shift_of_all_cells_V": {"mean": -0.433, "standard_error": 0.063, "cells": 128, "mean_from_the_stack_with_no_layer": -0.168}, "r2SCAN": {"vacuum_step_hafnia_less_silica_eV": -1.061, "slab_gap_eV": 4.138, "highest_filled_state_shares": {"O": 0.95, "Si": 0.0, "Hf": 0.05, "Nd": 0.0, "Sc": 0.0}, "lowest_empty_state_shares": {"O": 0.36, "Si": 0.02, "Hf": 0.03, "Nd": 0.12, "Sc": 0.47}, "threshold_shift_V": 0.045, "largest_force_left_eV_per_angstrom": 0.098, "dopants": {"Nd": {"effective_coordination_number": 5.11, "oxygen_bond_angstrom": 2.35, "share_of_its_oxygens_on_Si": 0.53, "share_of_its_oxygens_on_Hf": 0.53}, "Sc": {"effective_coordination_number": 4.57, "oxygen_bond_angstrom": 2.048, "share_of_its_oxygens_on_Si": 0.65, "share_of_its_oxygens_on_Hf": 0.41}}, "Si_O_Si_bridges": 40, "oxygens_on_one_Si": 16, "O_O_bonds": 0}, "structure_from_the_learned_potentials": {"cell_angstrom": [10.5, 10.5, 29.0], "elements": "O Si O O O Si Si Si Si O O Si O O O O Si O O O O O O Si O Si O O O O O Si O O O O Si O O Si O O Si O Si Si O O O Si Si Si Si O Si Si O Si O O O Si Si O O O O O O O O O O Hf O O O Hf Hf Hf O O O Hf O O O O Hf Hf Hf Hf O Hf Hf O O O O O Hf Hf O O O Hf Hf Hf O O O O O O O Hf O O O O O O O Hf O O Hf Hf Hf O O Hf O O O O Hf O O O O O O Hf Nd Sc O O O O O O Nd Nd Sc O Sc Sc O O O O Nd O", "tags": "10011101111111000001100011010111011110101011100001010001110100000111000122221112212121111111212211222121222122221112111221121212211122112211221211111111111111111111", "positions_angstrom": [[4.374, 10.321, 12.16], [4.524, 10.298, 5.79], [1.972, 4.996, 6.336], [3.204, 10.243, 9.92], [4.654, 3.68, 10.538], [1.074, 0.529, 13.684], [3.104, 3.962, 6.906], [9.148, 2.52, 13.134], [5.799, 9.554, 12.184], [9.407, 6.333, 10.146], [1.75, 3.418, 16.216], [9.238, 9.236, 13.815], [1.752, 0.459, 12.18], [7.452, 4.741, 10.945], [4.598, 0.019, 7.428], [3.506, 0.895, 5.126], [0.924, 6.164, 6.801], [7.426, 4.479, 6.183], [9.435, 8.549, 8.5], [8.763, 1.862, 11.691], [6.124, 9.39, 13.76], [1.912, 10.171, 6.731], [0.801, 6.593, 8.37], [9.848, 1.529, 6.134], [7.251, 6.919, 18.119], [1.622, 7.266, 11.86], [3.828, 8.836, 5.566], [6.759, 0.224, 11.557], [4.62, 3.964, 6.239], [10.314, 1.568, 13.767], [4.763, 6.236, 9.801], [10.319, 7.399, 9.355], [3.237, 8.404, 8.084], [5.149, 5.782, 13.046], [5.995, 8.067, 11.5], [9.614, 4.024, 13.005], [2.924, 10.025, 11.523], [7.57, 10.186, 7.383], [2.621, 5.964, 11.937], [2.565, 8.672, 6.61], [9.034, 9.739, 12.266], [9.697, 3.078, 6.54], [3.544, 5.541, 13.25], [3.147, 6.538, 14.492], [5.842, 7.437, 9.948], [2.15, 1.126, 6.009], [9.974, 0.565, 7.447], [9.91, 5.659, 6.417], [6.497, 2.114, 6.77], [4.693, 4.662, 9.28], [7.138, 0.727, 6.199], [8.361, 0.348, 11.293], [8.919, 4.444, 6.889], [8.658, 4.427, 8.507], [4.135, 9.626, 8.712], [8.1, 5.471, 9.679], [5.453, 8.862, 9.255], [0.333, 4.202, 16.408], [6.092, 4.233, 8.385], [0.37, 9.545, 14.088], [2.488, 2.455, 6.905], [8.942, 10.105, 8.265], [6.124, 3.7, 6.842], [1.508, 7.546, 6.127], [8.492, 1.073, 5.354], [7.156, 6.786, 9.271], [8.712, 0.171, 9.755], [0.838, 7.846, 10.551], [3.309, 4.565, 8.371], [6.03, 0.002, 5.254], [0.724, 1.404, 5.277], [2.624, 8.536, 12.104], [3.648, 2.75, 22.056], [5.398, 3.867, 22.337], [0.151, 5.277, 21.855], [5.391, 5.238, 23.806], [1.814, 4.121, 20.198], [7.234, 0.248, 19.78], [7.234, 5.396, 19.7], [7.151, 1.284, 23.446], [7.149, 0.028, 21.864], [5.568, 1.431, 19.461], [1.897, 10.488, 23.818], [5.234, 3.111, 18.268], [7.145, 8.001, 22.047], [5.397, 9.404, 20.171], [1.838, 9.423, 20.124], [0.056, 7.021, 18.235], [1.827, 8.127, 18.51], [3.757, 0.366, 19.716], [0.078, 5.496, 19.766], [1.982, 2.939, 18.496], [3.636, 5.278, 21.855], [7.354, 3.669, 16.049], [8.902, 3.866, 22.34], [8.895, 5.241, 23.807], [7.658, 5.24, 14.792], [5.44, 4.089, 20.118], [8.903, 10.488, 23.816], [5.398, 10.489, 23.82], [5.396, 9.119, 22.347], [3.643, 5.664, 19.783], [3.645, 0.026, 21.863], [3.625, 1.783, 17.794], [0.15, 2.751, 22.058], [3.642, 6.529, 23.44], [1.899, 3.868, 22.343], [0.228, 0.381, 19.728], [0.15, 0.029, 21.859], [0.144, 8.003, 22.05], [5.402, 2.431, 23.866], [1.891, 7.681, 23.87], [8.918, 4.213, 20.215], [5.487, 6.612, 19.913], [0.227, 5.579, 15.498], [3.65, 1.282, 23.446], [3.626, 7.101, 18.307], [1.836, 6.654, 19.987], [5.292, 3.618, 16.14], [1.901, 2.431, 23.874], [5.396, 7.679, 23.868], [0.608, 1.57, 18.043], [7.202, 1.654, 16.49], [7.143, 6.532, 23.436], [10.421, 9.551, 18.202], [7.141, 5.277, 21.851], [5.476, 8.1, 18.458], [8.896, 9.119, 22.343], [0.15, 1.28, 23.447], [3.474, 3.95, 13.632], [0.594, 6.976, 13.103], [8.874, 8.102, 18.7], [7.152, 2.752, 22.053], [8.892, 7.681, 23.867], [8.859, 6.69, 20.107], [3.614, 4.302, 18.299], [1.894, 9.119, 22.344], [3.644, 8.002, 22.056], [2.136, 0.932, 14.802], [2.079, 1.473, 19.998], [1.895, 5.239, 23.817], [8.9, 2.432, 23.873], [8.897, 9.386, 20.29], [0.144, 6.533, 23.44], [3.667, 9.963, 15.966], [6.698, 0.748, 14.756], [1.894, 8.44, 16.431], [3.658, 9.582, 18.23], [8.851, 1.238, 19.258], [0.432, 4.416, 18.027], [8.467, 10.159, 14.904], [7.692, 2.43, 13.964], [5.999, 3.724, 12.251], [9.406, 0.882, 16.783], [1.412, 7.21, 15.03], [7.072, 4.12, 18.001], [9.449, 5.762, 13.846], [3.529, 2.798, 15.251], [5.349, 8.35, 16.402], [7.275, 9.494, 18.228], [8.717, 7.719, 14.047], [4.812, 1.259, 14.867], [6.253, 7.168, 14.694], [9.464, 3.347, 16.144]]}, "structure_after_r2SCAN": {"cell_angstrom": [10.5, 10.5, 29.0], "elements": "O Si O O O Si Si Si Si O O Si O O O O Si O O O O O O Si O Si O O O O O Si O O O O Si O O Si O O Si O Si Si O O O Si Si Si Si O Si Si O Si O O O Si Si O O O O O O O O O O Hf O O O Hf Hf Hf O O O Hf O O O O Hf Hf Hf Hf O Hf Hf O O O O O Hf Hf O O O Hf Hf Hf O O O O O O O Hf O O O O O O O Hf O O Hf Hf Hf O O Hf O O O O Hf O O O O O O Hf Nd Sc O O O O O O Nd Nd Sc O Sc Sc O O O O Nd O", "tags": "10011101111111000001100011010111011110101011100001010001110100000111000122221112212121111111212211222121222122221112111221121212211122112211221211111111111111111111", "positions_angstrom": [[4.537, 10.475, 11.978], [4.524, 10.298, 5.79], [1.972, 4.996, 6.336], [3.216, 10.378, 9.815], [4.697, 3.73, 10.55], [1.323, 0.659, 13.621], [3.104, 3.962, 6.906], [9.489, 2.675, 12.953], [5.957, 9.722, 12.128], [9.486, 6.358, 10.189], [2.083, 3.702, 15.884], [9.493, 9.367, 13.692], [1.904, 0.585, 12.088], [7.581, 4.718, 10.995], [4.598, 0.019, 7.428], [3.506, 0.895, 5.126], [0.924, 6.164, 6.801], [7.426, 4.479, 6.183], [9.435, 8.549, 8.5], [9.166, 1.925, 11.549], [6.178, 9.54, 13.718], [1.912, 10.171, 6.731], [0.801, 6.593, 8.37], [9.848, 1.529, 6.134], [7.738, 7.265, 17.776], [1.813, 7.393, 11.689], [3.828, 8.836, 5.566], [6.997, 0.421, 11.687], [4.62, 3.964, 6.239], [10.567, 1.702, 13.743], [4.82, 6.278, 9.772], [10.355, 7.436, 9.348], [3.237, 8.404, 8.084], [5.324, 5.93, 12.814], [6.189, 8.209, 11.49], [10.062, 4.131, 12.792], [3.055, 10.167, 11.414], [7.57, 10.186, 7.383], [2.771, 6.068, 11.749], [2.565, 8.672, 6.61], [9.3, 9.813, 12.134], [9.697, 3.078, 6.54], [3.722, 5.675, 13.06], [3.31, 6.695, 14.263], [5.909, 7.465, 9.97], [2.15, 1.126, 6.009], [9.974, 0.565, 7.447], [9.91, 5.659, 6.417], [6.497, 2.114, 6.77], [4.708, 4.686, 9.282], [7.138, 0.727, 6.199], [8.579, 0.463, 11.259], [8.919, 4.444, 6.889], [8.658, 4.427, 8.507], [4.135, 9.626, 8.712], [8.175, 5.467, 9.724], [5.443, 8.877, 9.289], [0.65, 4.431, 16.09], [6.092, 4.233, 8.385], [0.614, 9.668, 14.008], [2.488, 2.455, 6.905], [8.942, 10.105, 8.265], [6.124, 3.7, 6.842], [1.508, 7.546, 6.127], [8.492, 1.073, 5.354], [7.228, 6.792, 9.329], [8.69, 0.216, 9.708], [0.947, 7.965, 10.434], [3.309, 4.565, 8.371], [6.03, 0.002, 5.254], [0.724, 1.404, 5.277], [2.828, 8.65, 11.941], [4.118, 3.163, 21.662], [5.868, 4.279, 21.944], [0.621, 5.69, 21.462], [5.862, 5.65, 23.412], [2.284, 4.534, 19.814], [7.66, 0.614, 19.385], [7.695, 5.766, 19.313], [7.621, 1.696, 23.053], [7.619, 0.44, 21.471], [5.993, 1.799, 19.069], [2.367, 10.9, 23.425], [5.653, 3.486, 17.912], [7.616, 8.414, 21.654], [5.843, 9.788, 19.778], [2.345, 9.837, 19.698], [0.517, 7.384, 17.796], [2.286, 8.504, 18.118], [4.2, 0.712, 19.288], [0.534, 5.887, 19.376], [2.403, 3.312, 18.134], [4.106, 5.69, 21.462], [7.732, 3.905, 15.717], [9.372, 4.278, 21.946], [9.365, 5.653, 23.414], [7.947, 5.398, 14.392], [5.893, 4.47, 19.744], [9.374, 10.901, 23.423], [5.869, 10.901, 23.426], [5.866, 9.531, 21.954], [4.075, 6.044, 19.402], [4.115, 0.439, 21.47], [4.034, 2.216, 17.365], [0.621, 3.163, 21.664], [4.112, 6.941, 23.047], [2.369, 4.281, 21.95], [0.684, 0.765, 19.332], [0.62, 0.441, 21.466], [0.614, 8.415, 21.657], [5.872, 2.843, 23.473], [2.361, 8.094, 23.477], [9.373, 4.598, 19.826], [5.944, 6.978, 19.531], [0.43, 5.778, 15.187], [4.12, 1.694, 23.053], [4.066, 7.496, 17.983], [2.261, 7.062, 19.608], [5.689, 3.875, 15.76], [2.371, 2.843, 23.48], [5.866, 8.091, 23.475], [1.02, 1.941, 17.694], [7.527, 1.911, 16.254], [7.613, 6.944, 23.042], [10.869, 9.923, 17.807], [7.611, 5.689, 21.458], [5.95, 8.43, 18.079], [9.366, 9.531, 21.95], [0.62, 1.692, 23.054], [3.742, 4.089, 13.452], [0.793, 7.181, 12.928], [9.338, 8.464, 18.32], [7.622, 3.164, 21.659], [9.362, 8.093, 23.474], [9.345, 7.082, 19.737], [4.044, 4.699, 17.908], [2.364, 9.531, 21.95], [4.114, 8.414, 21.663], [2.456, 1.022, 14.666], [2.555, 1.867, 19.618], [2.365, 5.651, 23.424], [9.37, 2.844, 23.48], [9.359, 9.779, 19.893], [0.614, 6.945, 23.047], [4.161, 10.003, 15.451], [7.033, 0.972, 14.563], [2.361, 8.717, 16.061], [4.18, 9.986, 17.731], [9.273, 1.599, 18.85], [0.808, 4.74, 17.684], [8.728, 10.334, 14.734], [8.004, 2.638, 13.725], [6.019, 3.768, 12.284], [9.756, 1.178, 16.507], [1.609, 7.429, 14.846], [7.469, 4.503, 17.615], [9.719, 5.911, 13.481], [3.862, 2.938, 15.122], [5.757, 8.401, 16.062], [7.732, 9.852, 17.831], [8.932, 7.872, 13.906], [5.157, 1.497, 14.513], [6.559, 7.266, 14.318], [9.81, 3.526, 15.867]]}, "notes_on_the_results": {"known_limit": "Where our DFT code holds a lanthanide's 4f shell in the core, it uses pslibrary's PAW files with an added f projector. That projector was set by agreement with VASP, so a repeat in VASP isn't wholly independent. "}, "run_times": ["melt and quench of 2 cells with the learned potential PET-MAD, 64 runs (164 atoms): 2,202 to 6,378 s each on 4 vCPUs (AMD EPYC, Intel Xeon).", "r²SCAN relaxation in our DFT code, 128 runs (164 atoms): 132 to 704 s each on 16 vCPUs (AMD EPYC, Intel Xeon).", "HSE06 single point in our DFT code, 4 runs (164 atoms): 435 to 778 s each on 16 vCPUs (AMD EPYC)."]}